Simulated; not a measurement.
{"formula": "BaSn2S3", "space_group": "C2/c", "property": "refractive index and optical absorption", "method": {"name": "r²SCAN+rVV10 by independent particles, moved to HSE06's gap, without excitons, local fields, phonons or spin–orbit coupling", "program": "dft", "known_error": "In our tests on 54 crystals with direct gaps over 1.2 eV, it missed the refractive index measured below the gap by 3% on average, while Abbe numbers were about a quarter too high, and absorption near the edge was often only half the measured."}, "notes": ["The onsets share the error of HSE06's gap. In our tests on 150 semiconductors to which it gave 1 to 4 eV, HSE06 missed the measured gap by 0.3 eV on average, and was up to about 1 eV too narrow in ionic ones.", "Coordinates of k are in the reciprocal axes of the conventional cell.", "The remaining notes are on the crystal's structure and ground state.", "The gap in r²SCAN+rVV10 is typically 20 to 30% too narrow, by our tests."], "caution": "Some of these results are doubtful; see the notes after them.", "values": {"refractive_index_at_long_wavelengths": 2.93, "electronic_permittivity": 8.57, "refractive_index_at_589_nm": 3.6, "refractive_index_at_589_nm_by_polarisation": {"at 22° from a": 3.33, "along b": 3.57, "at 41° from c": 3.9}, "birefringence_at_long_wavelengths": 0.298, "birefringence_at_589_nm": 0.566, "abbe_number": null, "onset_of_direct_absorption_at_1_per_μm_eV": 1.74, "onset_above_band_gap_eV": 0.26, "onset_of_direct_absorption_at_10_per_μm_eV": 2.23, "direct_absorption_at_589_nm_per_μm": 7.2, "efficiency_of_an_ideal_solar_cell_0.5_μm_thick_by_direct_absorption_percent": 23.6}, "structure": {"cell": {"a": 13.216, "b": 6.278, "c": 8.673, "beta": 108.75}, "sites": [["Ba", "4e", 0, 0.0083, 0.25], ["Sn", "8f", 0.1653, 0.4968, 0.0371], ["S", "4e", 0, 0.5134, 0.25], ["S", "8f", 0.1735, 0.0959, 0.0897]], "relaxed_in": "r²SCAN+rVV10", "starting_structure": "a calculated one from the Alexandria database"}, "ground_state": {"method": "r²SCAN+rVV10", "program": "dft", "energy_above_hull_meV_per_atom": 104, "magnetic_order": "none"}, "notes_on_the_results": {"notes": ["Every transition is moved up by 0.32 eV, which makes the least direct gap 1.56 eV, as in HSE06. The band gap in HSE06 is 1.48 eV, and without phonons nothing is absorbed between the two.", "The transition across r²SCAN+rVV10's least direct gap, at a point near k = (0, 0.52, 0), is weak: its Kane energy 2|p|²/m is 0.14 eV, as a mean over polarisations. The first transition at that point whose mean Kane energy is 1 eV or more lies 0.18 eV higher.", "Some polarisation reaches 1 per μm at 1.71 eV, and at 1.92 eV all of them do, a spread of 0.21 eV. The first polarisation lies along a and the last along b, 90° apart.", "Up to 9 eV, the mean ε₂, smoothed by 0.1 eV, has peaks of 10 at 2.9 eV and 11 at 4.6 eV.", "Light of 589 nm lies above the direct gap, so the index there is the real part of a complex one, which we haven't tested and which can change fast with the wavelength. The mean index rises by 0.3223 from 656 to 486 nm, for an Abbe number of 8.1, which doesn't count, since the crystal absorbs at or near those wavelengths.", "Sunlight (AM1.5G) offers 29.7 mA/cm² above the band gap of 1.48 eV, of which a film 500 nm thick on a mirror, with no reflection at its front, absorbs 21.9 by direct transitions. With only the radiative loss of a perfect absorber with that gap, a film's efficiency would be 23.6%.", "The remaining notes are on the crystal's structure and ground state.", "The crystal lies 104 meV per atom above another structure of this formula, a measured one (COD 2106925) in space group P2_1/m."]}, "run_times": {"this_property": ["HSE06 single point with band energies (12 atoms, 48 k-points, bands at 4 k-points): 20 s on 16 vCPUs (AMD EPYC).", "r²SCAN+rVV10 single point with independent-particle optics (12 atoms, 72 k-points, 36-point k-mesh for the optics, 127 bands, k·p interpolation between the k-points): 1.9 min on 4 vCPUs (Intel Xeon).", "r²SCAN+rVV10 single point with independent-particle optics (12 atoms, 72 k-points, 1 k-point for the optics, 29 empty bands): 57 s on 4 vCPUs (Intel Xeon).", "Together these used 17 vCPU-minutes."]}}